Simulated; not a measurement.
{"formula": "C2H4K2N2O5", "space_group": "P2_1/c", "property": "refractive index and optical absorption", "method": {"name": "r²SCAN+rVV10 by independent particles, moved to HSE06's gap, without excitons, local fields, phonons or spin–orbit coupling", "program": "dft", "known_error": "In our tests on 54 crystals with direct gaps over 1.2 eV, it missed the refractive index measured below the gap by 3% on average, while Abbe numbers were about a quarter too high, and absorption near the edge was often only half the measured."}, "notes": ["Local fields would lower the index and the absorption most for light polarised perpendicular to its layers. In our tests on four layered semiconductors, that index less the one within the layers was 0.2 to 0.6 too high, so a large birefringence may be half the real one, and a small one many times too small or of the wrong sign.", "Coordinates of k are in the reciprocal axes of the conventional cell.", "The remaining notes are on the crystal's structure and ground state.", "The gap in r²SCAN+rVV10 is typically 20 to 30% too narrow, by our tests."], "structure": {"cell": {"a": 7.73, "b": 13.367, "c": 7.045, "beta": 109.96}, "sites": [["K", "4e", 0.1192, 0.0286, 0.3225], ["K", "4e", 0.1868, 0.7376, 0.22], ["C", "4e", 0.1841, 0.1896, 0.7397], ["C", "4e", 0.3493, 0.1236, 0.8556], ["O", "4e", 0.0381, 0.1482, 0.6319], ["O", "4e", 0.1916, 0.595, 0.5137], ["O", "4e", 0.2086, 0.2176, 0.2639], ["O", "4e", 0.2665, 0.5366, 0.2054], ["O", "4e", 0.4444, 0.6596, 0.0305], ["N", "4e", 0.2594, 0.5067, 0.5222], ["N", "4e", 0.2959, 0.0199, 0.8635], ["H", "4e", 0.4089, 0.1508, 1.0101], ["H", "4e", 0.4176, 0.6055, 0.1094], ["H", "4e", 0.4524, 0.1261, 0.7814], ["H", "4e", 0.4279, 0.1806, 0.3941]], "relaxed_in": "r²SCAN+rVV10", "starting_structure": "a measured one from the Crystallography Open Database"}, "values": {"refractive_index_at_long_wavelengths": 1.62, "electronic_permittivity": 2.62, "refractive_index_at_589_nm": 1.65, "refractive_index_at_589_nm_by_polarisation": {"at 32° from a": 1.55, "along b": 1.67, "at 12° from c": 1.72}, "birefringence_at_long_wavelengths": 0.137, "birefringence_at_589_nm": 0.173, "abbe_number": 27, "onset_of_direct_absorption_at_1_per_μm_eV": 4.52, "onset_above_band_gap_eV": 0.02, "onset_of_direct_absorption_at_10_per_μm_eV": 4.54, "direct_absorption_at_589_nm_per_μm": 0, "efficiency_of_an_ideal_solar_cell_0.5_μm_thick_by_direct_absorption_percent": 0.0}, "ground_state": {"method": "r²SCAN+rVV10", "program": "dft", "energy_above_hull_meV_per_atom": 331, "magnetic_order": "none"}, "notes_on_the_results": {"notes": ["Every transition is moved up by 1.06 eV, which makes the least direct gap 4.52 eV, as in HSE06. That is also its band gap, to within 0.02 eV.", "The transition across r²SCAN+rVV10's least direct gap, at a point near k = (0.18, 0, −0.11), is weak: its Kane energy 2|p|²/m is 0.27 eV, as a mean over polarisations. The first transition at that point whose mean Kane energy is 1 eV or more lies 0.26 eV higher. But absorption is strong just above that gap, so the transition across the least direct gap doesn't describe the edge.", "Some polarisation reaches 1 per μm at 4.52 eV, and at 4.62 eV all of them do, a spread of 0.09 eV. The first polarisation lies at 28° from c and the last at 45° from a, 87° apart.", "Up to 12 eV, the mean ε₂, smoothed by 0.1 eV, has 5 peaks, of which the lowest in energy and the most prominent are 4.2 at 4.8 eV, 0.55 at 6.3 eV, 3.2 at 8.2 eV and 1.9 at 10.7 eV.", "The onsets share the error of HSE06's gap. In our tests on crystals other than halides to which it gave 4 to 6 eV, HSE06 missed 14 measured band gaps by 0.4 eV on average, nearly always too narrow, and 28 edges of absorption by as much, either way."]}, "run_times": {"this_property": ["HSE06 single point with band energies (60 atoms, 10 k-points, bands at 9 k-points): 31 s on 32 vCPUs (AMD EPYC).", "r²SCAN+rVV10 single point with independent-particle optics (60 atoms, 32 k-points, 297 bands, k·p interpolation between the k-points): 51 s on 16 vCPUs (AMD EPYC).", "r²SCAN+rVV10 single point with independent-particle optics (60 atoms, 32 k-points, 1 k-point for the optics, 88 empty bands): 40 s on 16 vCPUs (AMD EPYC).", "Together these used 41 vCPU-minutes."]}}